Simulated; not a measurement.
{"series": "The ions of TiCl(NH2)ₙ, in the gas", "what_changes": "the number of NH2 ligands, n", "about": "These values are gathered from the members' own records, and the series may have further members that aren't given here. A pair of members is compared in the methods that have both. The methods disagree on it if two put it in opposite orders, each by more than any stated margin, and it's otherwise too close to tell if one is within that margin. Signs are counted likewise. A percentage is null where the mean size is within the margin. Agreement between methods doesn't show that they're right.", "quantities": [{"quantity": "the vertical ionisation energy, in eV", "methods_and_checks": ["Single points in PySCF, in a triple-zeta basis with diffuse functions (quadruple zeta for CCSD(T)), on ωB97X-D3(BJ) structures, with a shared spin–orbit shift and, unless the value is vertical, zero-point energy. A member may never have been made. The check that follows covers only the members that are marked as within it. On 24 measured vertical ionisation energies of transition metals' compounds (d⁰ and d¹⁰ halides and oxides, metallocenes and two carbonyls), ωB97M-V is off by a mean of 0.22 eV (2.3%), which passes the limit of 5% that was set beforehand, as do its trends."], "members": [{"member": "TiCl", "note": "It's within the check.", "ωB97M-V": 6.96, "PBE0-D3(BJ)": 7.12, "r²SCAN-D4": 7.24, "B2GP-PLYP-D3(BJ)": 7.0, "CCSD(T)": 7.05}, {"member": "TiCl(NH2)", "ωB97M-V": 7.39, "PBE0-D3(BJ)": 7.38, "r²SCAN-D4": 7.33, "B2GP-PLYP-D3(BJ)": 7.36, "CCSD(T)": 7.39}, {"member": "TiCl(NH2)2", "note": "CCSD(T) is unsure, since its triples move it by 0.63 eV for this value.", "ωB97M-V": 7.58, "PBE0-D3(BJ)": 7.43, "r²SCAN-D4": 7.14, "B2GP-PLYP-D3(BJ)": 7.19, "CCSD(T)": 7.3}, {"member": "TiCl(NH2)3", "ωB97M-V": 9.71, "PBE0-D3(BJ)": 9.34, "r²SCAN-D4": 9.1, "B2GP-PLYP-D3(BJ)": 9.62, "CCSD(T)": 9.7}], "agreement": {"margin": 0.05, "all methods": {"on_each_member's_sign": {"agree": 4, "disagree": 0}, "on_each_pair's_order": {"agree": 4, "disagree": 2}}, "PBE0-D3(BJ) against ωB97M-V": {"on_each_member's_sign": {"agree": 4, "disagree": 0}, "on_each_pair's_order": {"agree": 5, "disagree": 0, "too_close_to_tell": 1}, "mean_difference": -0.0925, "mean_absolute_difference_as_percent_of_the_mean_size": 2.2, "mean_absolute_difference_in_changes_between_members_as_percent_of_their_mean_size": 20.5}, "r²SCAN-D4 against ωB97M-V": {"on_each_member's_sign": {"agree": 4, "disagree": 0}, "on_each_pair's_order": {"agree": 4, "disagree": 2}, "mean_difference": -0.208, "mean_absolute_difference_as_percent_of_the_mean_size": 4.4, "mean_absolute_difference_in_changes_between_members_as_percent_of_their_mean_size": 36.1}, "B2GP-PLYP-D3(BJ) against ωB97M-V": {"on_each_member's_sign": {"agree": 4, "disagree": 0}, "on_each_pair's_order": {"agree": 5, "disagree": 1}, "mean_difference": -0.118, "mean_absolute_difference_as_percent_of_the_mean_size": 1.7, "mean_absolute_difference_in_changes_between_members_as_percent_of_their_mean_size": 16.0}, "CCSD(T) against ωB97M-V": {"on_each_member's_sign": {"agree": 4, "disagree": 0}, "on_each_pair's_order": {"agree": 5, "disagree": 1}, "mean_difference": -0.05, "mean_absolute_difference_as_percent_of_the_mean_size": 1.2, "mean_absolute_difference_in_changes_between_members_as_percent_of_their_mean_size": 13.3}}}, {"quantity": "the adiabatic ionisation energy, in eV", "methods_and_checks": ["Single points in PySCF, in a triple-zeta basis with diffuse functions (quadruple zeta for CCSD(T)), on ωB97X-D3(BJ) structures, with a shared spin–orbit shift and, unless the value is vertical, zero-point energy. A member may never have been made. Each ion has the lowest form that any start reached. Other isomers weren't searched for, and may lie lower. The check that follows covers only the members that are marked as within it. On 23 measured adiabatic ionisation energies of transition metals' compounds (small oxides, carbonyls, Cp compounds and three monofluorides), ωB97M-V is off by a mean of 0.22 eV (2.9%), which passes the limit of 5% that was set beforehand, as do its trends."], "members": [{"member": "TiCl", "ωB97M-V": 6.91, "PBE0-D3(BJ)": 7.06, "r²SCAN-D4": 7.18, "B2GP-PLYP-D3(BJ)": 6.96, "CCSD(T)": 7.0}, {"member": "TiCl(NH2)", "ωB97M-V": 7.18, "PBE0-D3(BJ)": 7.15, "r²SCAN-D4": 7.11, "B2GP-PLYP-D3(BJ)": 7.15, "CCSD(T)": 7.17}, {"member": "TiCl(NH2)2", "ωB97M-V": 7.37, "PBE0-D3(BJ)": 7.23, "r²SCAN-D4": 7.0, "B2GP-PLYP-D3(BJ)": 7.08, "CCSD(T)": 7.17}, {"member": "TiCl(NH2)3", "ωB97M-V": 8.69, "PBE0-D3(BJ)": 8.5, "r²SCAN-D4": 8.37, "B2GP-PLYP-D3(BJ)": 8.6, "CCSD(T)": 8.69}], "agreement": {"margin": 0.05, "all methods": {"on_each_member's_sign": {"agree": 4, "disagree": 0}, "on_each_pair's_order": {"agree": 3, "disagree": 3}}, "PBE0-D3(BJ) against ωB97M-V": {"on_each_member's_sign": {"agree": 4, "disagree": 0}, "on_each_pair's_order": {"agree": 6, "disagree": 0}, "mean_difference": -0.0525, "mean_absolute_difference_as_percent_of_the_mean_size": 1.7, "mean_absolute_difference_in_changes_between_members_as_percent_of_their_mean_size": 20.4}, "r²SCAN-D4 against ωB97M-V": {"on_each_member's_sign": {"agree": 4, "disagree": 0}, "on_each_pair's_order": {"agree": 3, "disagree": 3}, "mean_difference": -0.123, "mean_absolute_difference_as_percent_of_the_mean_size": 3.4, "mean_absolute_difference_in_changes_between_members_as_percent_of_their_mean_size": 39.2}, "B2GP-PLYP-D3(BJ) against ωB97M-V": {"on_each_member's_sign": {"agree": 4, "disagree": 0}, "on_each_pair's_order": {"agree": 5, "disagree": 1}, "mean_difference": -0.09, "mean_absolute_difference_as_percent_of_the_mean_size": 1.5, "mean_absolute_difference_in_changes_between_members_as_percent_of_their_mean_size": 19.5}, "CCSD(T) against ωB97M-V": {"on_each_member's_sign": {"agree": 4, "disagree": 0}, "on_each_pair's_order": {"agree": 5, "disagree": 0, "too_close_to_tell": 1}, "mean_difference": -0.03, "mean_absolute_difference_as_percent_of_the_mean_size": 1.0, "mean_absolute_difference_in_changes_between_members_as_percent_of_their_mean_size": 15.9}}}, {"quantity": "the adiabatic electron affinity, in eV", "methods_and_checks": ["Single points in PySCF, in a triple-zeta basis with diffuse functions (quadruple zeta for CCSD(T)), on ωB97X-D3(BJ) structures, with a shared spin–orbit shift and, unless the value is vertical, zero-point energy. A member may never have been made. Each ion has the lowest form that any start reached. Other isomers weren't searched for, and may lie lower. The check that follows covers only the members that are marked as within it. On 36 measured adiabatic electron affinities of transition metals' compounds (mostly oxides and carbonyls, with only two halides), ωB97M-V is off by a mean of 0.20 eV (9.8%), which passes the limit of 12% that was set beforehand, as do its trends."], "members": [{"member": "TiCl", "ωB97M-V": 1.16, "PBE0-D3(BJ)": 0.98, "r²SCAN-D4": 0.88, "B2GP-PLYP-D3(BJ)": 1.13, "CCSD(T)": 1.29}, {"member": "TiCl(NH2)", "note": "In the reference determinant of CCSD(T), TiCl(NH2)⁻ is a mixture of spins (⟨S²⟩ is 1.03, against 0.75 for a pure doublet), which makes CCSD(T) and B2GP-PLYP-D3(BJ) less sure.", "ωB97M-V": 0.88, "PBE0-D3(BJ)": 0.67, "r²SCAN-D4": 0.66, "B2GP-PLYP-D3(BJ)": 0.67, "CCSD(T)": 0.93}, {"member": "TiCl(NH2)2", "note": "The singlet of TiCl(NH2)2⁻ lies too close to its triplet to be sure of its spin.", "ωB97M-V": 0.57, "PBE0-D3(BJ)": 0.52, "r²SCAN-D4": 0.41, "B2GP-PLYP-D3(BJ)": 0.48, "CCSD(T)": 0.48}, {"member": "TiCl(NH2)3", "ωB97M-V": 0.97, "PBE0-D3(BJ)": 0.77, "r²SCAN-D4": 0.47, "B2GP-PLYP-D3(BJ)": 0.69, "CCSD(T)": 0.74}], "agreement": {"margin": 0.05, "all methods": {"on_each_member's_sign": {"agree": 4, "disagree": 0}, "on_each_pair's_order": {"agree": 5, "disagree": 1}}, "PBE0-D3(BJ) against ωB97M-V": {"on_each_member's_sign": {"agree": 4, "disagree": 0}, "on_each_pair's_order": {"agree": 6, "disagree": 0}, "mean_difference": -0.16, "mean_absolute_difference_as_percent_of_the_mean_size": 17.9, "mean_absolute_difference_in_changes_between_members_as_percent_of_their_mean_size": 26.9}, "r²SCAN-D4 against ωB97M-V": {"on_each_member's_sign": {"agree": 4, "disagree": 0}, "on_each_pair's_order": {"agree": 5, "disagree": 1}, "mean_difference": -0.29, "mean_absolute_difference_as_percent_of_the_mean_size": 32.4, "mean_absolute_difference_in_changes_between_members_as_percent_of_their_mean_size": 58.1}, "B2GP-PLYP-D3(BJ) against ωB97M-V": {"on_each_member's_sign": {"agree": 4, "disagree": 0}, "on_each_pair's_order": {"agree": 5, "disagree": 0, "too_close_to_tell": 1}, "mean_difference": -0.152, "mean_absolute_difference_as_percent_of_the_mean_size": 17.0, "mean_absolute_difference_in_changes_between_members_as_percent_of_their_mean_size": 46.8}, "CCSD(T) against ωB97M-V": {"on_each_member's_sign": {"agree": 4, "disagree": 0}, "on_each_pair's_order": {"agree": 5, "disagree": 1}, "mean_difference": -0.035, "mean_absolute_difference_as_percent_of_the_mean_size": 14.0, "mean_absolute_difference_in_changes_between_members_as_percent_of_their_mean_size": 65.6}}}, {"quantity": "the peak of the total cross section for ionisation by electrons, in Å²", "methods_and_checks": ["The binary-encounter-Bethe (BEB) model, on PySCF's Hartree–Fock orbitals with its threshold moved to DFT's ionisation energy, or on G₀W₀'s levels from ωB97X-D3(BJ). Both have core potentials beyond Ne. On 1 measured peak cross section of a transition metal's compound, BEB on Hartree–Fock's levels is off by 0.30 Å² (2.0%), but that is too few to judge."], "members": [{"member": "TiCl", "BEB on Hartree–Fock's levels": 7.6, "BEB on G₀W₀'s levels": 8.77}, {"member": "TiCl(NH2)", "BEB on Hartree–Fock's levels": 9.65, "BEB on G₀W₀'s levels": 10.9}, {"member": "TiCl(NH2)2", "BEB on Hartree–Fock's levels": 11.8, "BEB on G₀W₀'s levels": 13.3}, {"member": "TiCl(NH2)3", "BEB on Hartree–Fock's levels": 14.1, "BEB on G₀W₀'s levels": 16.3}], "agreement": {"BEB on G₀W₀'s levels against BEB on Hartree–Fock's levels": {"on_each_member's_sign": {"agree": 4, "disagree": 0}, "on_each_pair's_order": {"agree": 6, "disagree": 0}, "mean_difference": 1.53, "mean_absolute_difference_as_percent_of_the_mean_size": 14.2, "mean_absolute_difference_in_changes_between_members_as_percent_of_their_mean_size": 15.4}}}, {"quantity": "the mean static electronic polarisability, in Å³", "methods_and_checks": ["ωB97M-V without its VV10 term, in PySCF, with all electrons in x2c-TZVPPall and diffuse functions. The polarisability is the electronic part alone, from the dipole in small static fields. The check that follows covers only the members that are marked as within it. On 16 measured polarisabilities (of hydrides, halides, three metallocenes and OsO4), ωB97M-V is off by a mean of 0.31 Å³ (3.6%), which passes the limit of 6% that was set beforehand, as do its trends."], "members": [{"member": "TiCl", "ωB97M-V": 15.5}, {"member": "TiCl(NH2)", "ωB97M-V": 11.0}, {"member": "TiCl(NH2)2", "ωB97M-V": 10.5}, {"member": "TiCl(NH2)3", "ωB97M-V": 12.1}]}]}